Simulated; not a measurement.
{"reaction": "[MoI5]2 → 2 MoI5", "what": "Splitting the dimer of molybdenum pentaiodide, in the gas", "about": "Each species is calculated as one uncharged molecule in vacuum, in its lowest form found, whatever its form in a real solid, liquid or vapour. Molecules are chosen to fill series, and some have never been made.", "series": ["Splitting the dimer of MI5, in the gas", "Splitting the dimer of MoZ5, in the gas"], "method": {"program": "The DFT code, in Gaussian basis sets, with all electrons and scalar relativity (X2C).", "structures": "Shapes, conformers and spins were searched with the learned potential OrbMol-v2. The lowest few of each spin were then relaxed in PBE0-D3(BJ), which also gave the harmonic vibrations. That used x2c-TZVPPall on C and H, and the energies' basis on other atoms.", "energies": "Single points on those structures, each with a search for lower electronic states, in x2c-TZVPPall (quadruple zeta from K on) with added diffuse functions, and with no counterpoise correction. Open shells are unrestricted, and so is a singlet where that lowers it. Each species has the spin that is lowest in ωB97M-V, which is the main method. ωB97M(2) is a double hybrid. Its second-order term can fail badly for a partly filled d shell, above all in the first row.", "thermal_terms": "An ideal gas at 1 bar, of rigid rotors with PBE0-D3(BJ)'s unscaled harmonic vibrations. The entropy of modes under about 100 cm⁻¹ is damped by Grimme's formula. Only one conformer counts, so entropies and free energies of floppy molecules are rough. All the methods share these terms, and the spin–orbit shift.", "charges_and_bond_orders": "Intrinsic charges and spin populations come from the DFT code's own form of intrinsic atomic orbitals, and bond orders are Wiberg–Mayer indices in similar orbitals.", "spin_orbit_coupling": "Its shift is that of self-consistent two-component PBE0, in a triple-zeta basis with spin–orbit core potentials on heavy atoms. A light degenerate radical has its first-order lowering instead, and a free F, Cl or Br atom has its hydride's shift plus that lowering (an atom's from the DFT code's built-in PBE atom)."}, "check_against_measurements": "This reaction counts as unchecked, as the check had too few cases like it. On 20 measured enthalpies of splitting dimers (halides of Li, Na, K, Al, Ga, In, Sn and Fe, and Al2Me6), ωB97M-V is off by a mean of 5 kJ/mol (3.1%), and passes the marks that were set beforehand.", "check_of_the_search": "Of 139 random reactions that were searched again, with 2.5 times the effort and other random starts, 0 of 263 species and 2 of 32 saddles came out over 4 kJ/mol lower. The largest fall in a barrier was 41 kJ/mol (13%). The reaction enthalpies moved by a mean of 0.1 kJ/mol (0.04%). That leaves out 1 whose repeat hadn't ended.", "doubts": ["Some of these results are doubtful; see the notes after them."], "products_less_reactants": {"enthalpy_at_298_K_kJ_per_mol": {"ωB97M-V": 41.4, "PBE0-D3(BJ)": 67.9, "r²SCAN-D4": 38.6, "ωB97M(2)": 74.0}, "agreement": "The 4 values agree on its sign. They span 35 kJ/mol, or 85% of ωB97M-V's.", "its_parts_kJ_per_mol": {"ωB97M-V electronic energy": 32.8, "spin–orbit shift": 13.1, "PBE0-D3(BJ) zero-point energy": -0.1, "heating to 298 K": -4.4}, "PBE0-D3(BJ)_entropy_at_298_K_J_per_mol_K": 199, "ωB97M-V_Gibbs_energy_at_1_bar_kJ_per_mol": {"298 K": -18, "500 K": -63, "700 K": -109}, "D3(BJ)_dispersion's_part_of_PBE0's_value_kJ_per_mol": 65.9}, "ceilings_on_the_rate": {"method": "A rough ceiling, as no path was searched: the equilibrium constant, times the rate at which the two products would rejoin if every collision of hard spheres 5 Å across did so, and at most kT/h. A barrier to rejoining, a change of spin or the need to line up makes the real rate lower, perhaps by powers of ten. It's the forward rate alone, in the high-pressure limit, so a small molecule at a reactor's pressure can be far slower, and a surface far faster. The rates aren't checked against measurements, and an error of 10 kJ/mol changes one 8-fold at 300 °C. The methods share their entropies, whose error can be tenfold too, and isn't in the spread.", "200 °C": {"log10_of_the_rate_per_s": {"ωB97M-V": 13.0, "PBE0-D3(BJ)": 12.4, "r²SCAN-D4": 13.0, "ωB97M(2)": 11.7}, "spread_across_methods_in_powers_of_ten": 1.3, "at the cap that kT/h sets": ["ωB97M-V", "r²SCAN-D4"]}, "300 °C": "In every method it's at the cap that kT/h sets, 10^13.1 per s, so the energies don't limit it.", "400 °C": "In every method it's at the cap that kT/h sets, 10^13.1 per s, so the energies don't limit it."}, "species": [{"species": "[MoI5]2", "name": "molybdenum pentaiodide dimer", "formula": "I10Mo2", "spin": "triplet", "⟨S²⟩_in_ωB97M-V": 2.17, "spins_tried": ["singlet", "triplet"], "electronic_energies_of_other_low_spins_over_this_one_kJ_per_mol": {"broken-symmetry singlet (a mixture of spins, with ⟨S²⟩ = 1.18 in ωB97M-V)": {"ωB97M-V": 0.0, "PBE0-D3(BJ)": -0.6, "r²SCAN-D4": -0.7, "ωB97M(2)": -0.1}}, "starts_relaxed": {"by the learned potential": 54, "by DFT, until clearly higher": 4}, "in_PBE0-D3(BJ)": {"bonds_to_the_centre": [{"ligand": "I", "count": 4, "distances_Å": {"Mo–I": 2.672}, "bond_order": 0.93, "relaxed_force_constant_N_per_m": 112, "ligand's_intrinsic_charge_e": -0.2}, {"ligand": "I", "count": 4, "distances_Å": {"Mo–I": 2.599}, "bond_order": 1.05, "relaxed_force_constant_N_per_m": 113, "ligand's_intrinsic_charge_e": -0.09}, {"ligand": "I", "count": 2, "binds": "bridging", "distances_Å": {"Mo–I": [2.846, 2.851]}, "sum_of_those_bonds'_orders": 1.06, "ligand's_intrinsic_charge_e": -0.08}], "angles_degrees": {"I–Mo–I": [78, 85, 86, 92, 93, 112, 163, 170]}, "distance_between_the_centres_Å": 4.439, "bond_order_between_the_centres": 0.0, "centre's_charge_e": {"intrinsic": 0.65, "Bader": 1.34}, "centre's_intrinsic_spin_population": 1.2, "dipole_moment_D": 0.02, "highest_filled_level_eV": -6.96, "orbital_gap_eV": 1.71, "zero_point_energy_kJ_per_mol": 18.5, "entropy_at_298_K_J_per_mol_K": 764, "strongest_harmonic_infrared_bands_[cm⁻¹,km/mol]": [[163, 2], [213, 93], [230, 96], [240, 142]], "atoms_Å": "Mo 0.000 0.000 0.000; I 1.706 1.999 0.477; I -0.917 1.148 -2.144; I -1.933 1.587 1.368; I 1.907 -1.683 -0.521; I -1.882 -1.895 -0.074; Mo -1.534 0.829 4.082; I 0.347 2.723 4.159; I -0.621 -0.321 6.226; I 0.402 -0.756 2.713; I -3.442 2.509 4.602; I -3.236 -1.171 3.597"}}, {"species": "MoI5", "name": "molybdenum pentaiodide", "formula": "I5Mo", "spin": "doublet", "⟨S²⟩_in_ωB97M-V": 0.79, "starts_relaxed": {"by the learned potential": 16, "by DFT, until clearly higher": 6}, "in_PBE0-D3(BJ)": {"bonds_to_the_centre": [{"ligand": "I", "count": 4, "distances_Å": {"Mo–I": 2.642}, "bond_order": 0.98, "relaxed_force_constant_N_per_m": 131, "ligand's_intrinsic_charge_e": -0.16}, {"ligand": "I", "count": 1, "distances_Å": {"Mo–I": 2.526}, "bond_order": 1.2, "relaxed_force_constant_N_per_m": 215, "ligand's_intrinsic_charge_e": 0.0}], "angles_degrees": {"I–Mo–I": [85, 106, 107, 147]}, "centre's_charge_e": {"intrinsic": 0.65, "Bader": 1.3}, "centre's_intrinsic_spin_population": 1.15, "dipole_moment_D": 2.0, "highest_filled_level_eV": -6.62, "orbital_gap_eV": 1.94, "zero_point_energy_kJ_per_mol": 9.2, "entropy_at_298_K_J_per_mol_K": 482, "strongest_harmonic_infrared_bands_[cm⁻¹,km/mol]": [[240, 101], [282, 30]], "atoms_Å": "Mo 0.000 0.000 0.000; I -1.737 -0.494 -1.929; I -1.848 -0.974 1.617; I 0.665 1.541 2.040; I 1.802 -1.761 -0.187; I 0.765 2.032 -1.505"}}], "notes_on_the_results": {"doubts": ["In ωB97M-V, [MoI5]2 is a mixture of spins (⟨S²⟩ is 2.17, against 2.00 for a pure triplet), and its energy isn't corrected for that.", "In ωB97M-V the broken-symmetry singlet (a mixture of spins, with ⟨S²⟩ = 1.18 in ωB97M-V) of [MoI5]2 is only 0 kJ/mol higher, which is too little to be sure of its spin."], "remarks": ["The dimer is bridged by 2 I."]}, "run_times": ["search over shapes, conformers and spins, with the learned potential OrbMol-v2, 2 runs (6 to 12 atoms): 17 to 74 s each on 4 vCPUs (AMD EPYC).", "PBE0-D3(BJ) relaxations and vibrations, in the DFT code (12 atoms): 1,129 s on one H200.", "single points in four functionals, with PBE0's charges and bond orders, in the DFT code, 2 runs (12 atoms): 3,754 to 3,837 s each on 16 vCPUs (AMD EPYC).", "PBE0-D3(BJ) relaxations and vibrations, in the DFT code (6 atoms): 6,518 s on 8 vCPUs (AMD EPYC).", "single points in four functionals, with PBE0's charges and bond orders, in the DFT code (6 atoms): 618 s on 8 vCPUs (AMD EPYC).", "PBE0 single points without and with spin–orbit coupling, in the DFT code (12 atoms): 739 s on 16 vCPUs (AMD EPYC).", "PBE0 single points without and with spin–orbit coupling, in the DFT code (6 atoms): 252 s on 8 vCPUs (AMD EPYC)."]}